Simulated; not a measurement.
{"formula": "K3Ni2O4", "space_group": "P2_1/m", "property": "effective masses", "method": {"name": "r²SCAN+U without spin–orbit coupling or phonons, as the bare bands' conductivity masses, averaged over each edge's carriers at 300 K", "program": "The DFT code and BoltzTraP2 26.3.1"}, "notes": ["A carrier's mass is the harmonic mean over directions.", "The distance to the next band is the least at one k-point, among the states within 0.1 eV of the edge.", "A density-of-states mass is that of one band with both spins which would hold as many carriers.", "The moments are held in their order, which a real crystal may have lost at 300 K. Another order, even of nearly the same energy, can halve or double a heavy mass.", "Values are capped at 50 mₑ. A heavier mass is only rough, and the interpolation's noise can make it far too light.", "These masses can depend strongly on the U, and with the same U two codes differed by a quarter in one of our tests. Real carriers in such a crystal may hop as small polarons, which are left out.", "Coordinates of k are in the reciprocal axes of the conventional cell.", "The remaining notes are on the crystal's structure and ground state.", "In our tests on oxides, the gap in r²SCAN with a U missed measured ones by 0.5 eV on average, and was about as often too wide as too narrow.", "r²SCAN+U can choose the wrong magnetic order, or give one to a crystal that really has none.", "With a U, an order of the d orbitals can distort a crystal far more than it really does."], "caution": "Some of these results are doubtful; see the notes after them.", "values": {"electron_mass_mₑ": 18, "electron_masses_by_direction_mₑ": {"along b": 9.9, "at 12° from [101]": 18, "at 13° from [10−1]": "over 50"}, "electron_density_of_states_mass_mₑ": 8.6, "effective_density_of_conduction_states_at_300_K_per_cm3": 6.4e+20, "conduction_bottom_at": "zone-boundary point k = (0, 0, 0.5)", "distance_to_the_next_conduction_band_of_its_spin_eV": 0.0, "distance_to_the_conduction_bottom_of_the_other_spin_eV": 0.6, "hole_mass_mₑ": 5.1, "hole_masses_by_direction_mₑ": {"along b": 2.6, "at 9° from the normal to the bc plane": 6.0, "at 9° from c": 31}, "hole_density_of_states_mass_mₑ": 6.7, "effective_density_of_valence_states_at_300_K_per_cm3": 4.4e+20, "valence_top_at": "near k = (0.03, 0.39, −0.04)", "distance_to_the_next_valence_band_of_its_spin_eV": 0.0, "distance_to_the_valence_top_of_the_other_spin_eV": 0.04}, "structure": {"cell": {"a": 5.386, "b": 10.525, "c": 5.472, "beta": 112.19}, "sites": [["K", "2e", 0.2924, 0.25, 0.7078], ["K", "4f", 0.3472, 0.5719, 0.6472], ["Ni", "2a", 0, 0, 0], ["Ni", "2e", 0.9381, 0.25, 0.0745], ["O", "4f", 0.1378, 0.1159, 0.2772], ["O", "4f", 0.2602, 0.616, 0.1337]], "relaxed_in": "r²SCAN+U (U = 2.4 eV on Ni)", "starting_structure": "a measured one from the Crystallography Open Database"}, "ground_state": {"method": "r²SCAN+U", "program": "dft", "energy_above_hull_meV_per_atom": 0, "magnetic_order": "ferromagnetic", "kind_of_order_is_decided_in_this_method": false}, "notes_on_the_results": {"notes": ["Electrons, whose edge lies at the zone-boundary point k = (0, 0, 0.5): 9.95 mₑ along b, 18.4 at 12° from [101] and 70 at 13° from [10−1], with a harmonic mean of 17.7. Their density-of-states mass, that of one band with both spins which would hold as many carriers as all their valleys do, is 8.64 mₑ. At the edge's own wavevector, the next band of its spin lies 0.09 eV higher. Among the states within 0.1 eV of the edge, that vertical distance falls to zero. The other spin's edge lies about 0.60 eV higher.", "The gap of these bands, 0.96 eV, is well under HSE06's, 2.21, but HSE06 can overstate the gaps of such compounds, so either may be the nearer.", "The remaining notes are on the crystal's structure and ground state.", "The crystal's structure is within 0.1 Å of space group Cmcm.", "The crystal's relaxation began in space group Cmcm with 18 atoms in the primitive cell, and didn't keep that symmetry.", "The magnetic order is undecided, since the lowest states are too close to rank with confidence.", "The gap depends on the order: in r²SCAN+U and on the same k-points, another state, with opposed spins and no net moment, has a gap that is 0.06 eV wider."], "on_the_method": {"known_error": "We have no test on magnets or on bands as narrow as its electrons' and holes', whose masses depend strongly on the functional and the U, and whose real carriers often hop as small polarons."}}, "run_times": {"this_property": ["r²SCAN+U single point with band energies, 6 runs (18 atoms, 144 k-points, spin-polarised): from 23 s (bands at 2 k-points) to 77 s (bands at 320 k-points) on 16 vCPUs (AMD EPYC), summing to 5.2 min.", "BoltzTraP2, band interpolation and Boltzmann transport (18 atoms, 10 bands, 563 irreducible k-points): 10 s on 4 vCPUs (Intel Xeon).", "Together these used 84 vCPU-minutes."]}}